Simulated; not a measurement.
{"material": "ScIn₃ on Cd₂SeTe(001)", "family": "metallic compounds on III–V and II–VI semiconductors", "design": {"semiconductor": "Cd2SeTe", "face": "(001)", "contact": "ScIn3"}, "name": "ScIn₃ on Cd₂SeTe(001)", "semiconductor": "Cd2SeTe", "semiconductor_face": "(001)", "contact": "ScIn3", "contact_structure": "relaxed from COD 1539387", "contact_space_group": "Pm-3m", "spin": "none, so any magnetic order is left out", "terminating_element": null, "segregated_element": null, "method": "Periodic cells of alternating semiconductor and contact, each with two interfaces and its own orientation of the contact, which takes the strain. The learned potential PET-MAD chose each cell's endings and arrangement. Our DFT code then relaxed all but the semiconductor's middle in r²SCAN (PAW, 480 eV). A barrier joins r²SCAN's Fermi level to the bulk's HSE06 band edges through the electrostatic potential in that middle, with spin–orbit coupling in the valence edge. It and the interface energy are means of the cell's two interfaces. The interface energy is against the bulk semiconductor and the strained contact, whose strain energy is the learned potential's, at the chemical potentials given, which are in the middle of any range that is left free, and against the pure element for any added atoms. That with no reservoir has each cell at the potentials that favour it least, of those that the two crystals allow with the difference between the two mixed elements held as given. A relaxation has settled once its forces are under 0.12 eV/Å and the next step promises under 0.03 eV, or once they are under 0.35 eV/Å and two steps have gained under 0.03 eV.", "check_against_measurements": {"summary": "This method failed its comparison with measurements on such contacts. Against 47 published barriers of cleanly laid contacts on III–V crystals, nearly all pure metals and two on an antimony-covered face, it was 0.30 eV off (root mean square), and 0.19 eV too low on average. The difference between two contacts on one crystal was 0.22 eV off, which is worse than the 0.17 eV of predicting none, though the difference between two semiconductors under one metal did beat that. These compounds, the ordered alloys and interface energies are unchecked. So these values are this method's, and aren't known to be a real contact's.", "properties": {}}, "notes": ["every interface is clean and at 0 K; the search lets the outer 3 to 4 Å of each crystal mix, which for a reactive metal can take up most or all of the contact, as that may be only 11 Å thick", "the search is short and can miss the lowest arrangement, and the barriers have no image lowering or band bending", "the k-mesh is shifted to leave out the zone's centre, so states at a band's very edge aren't sampled; a negative barrier means that the Fermi level lies in the band, and its size is rough", "VASP supplied the band edges' small steps from the k-mesh to the true extrema, and the spin–orbit shift", "the two mixed elements' chemical potentials differ as the energies of formation of CdSe and CdTe do, or as nearly as the contact allows", "Cd₂SeTe is an ordered crystal, which stands for the alloy with equal parts", "a parent compound's calculated gap is 0.2 to 0.4 eV too narrow, so this crystal's is probably narrower than the real alloy's", "the comparison with measurements above has no II–VI crystal; in a separate one, electron barriers on ZnS, ZnTe and CdTe were nearly 0.4 eV too low"], "caution": "Some of these results are doubtful; see the notes after them.", "electron_barrier_eV": -0.47, "hole_barrier_eV": 1.57, "hse06_band_gap_eV": 1.1, "interface_energy_J_per_m2": -0.2, "interface_energy_with_no_reservoir_J_per_m2": 0.78, "values_are": "means over the cells", "cells_without_a_result": 0, "barrier_standard_error_eV": 0.23, "barrier_standard_error_is": "from the difference between a cell's two interfaces", "chemical_potentials_against_the_elements_eV": {"Cd": -0.55, "Se": -0.95, "Te": -0.55, "Sc": -0.81, "In": -0.27}, "cells": [{"contact_face": "(100)", "contact_strains_percent": [0.3, 0.3], "area_angstrom2": 40.5, "formula": "Cd16In19Sc9Se12Te9", "electron_barrier_eV": -0.47, "hole_barrier_eV": 1.57, "interface_energy_J_per_m2": -0.2, "rough_electron_barriers_at_the_semiconductors_upper_and_lower_faces_from_the_field_in_its_middle_eV": [-0.7, -0.24], "k_mesh": [4, 4, 1], "largest_force_eV_per_angstrom": 0.076, "relaxation_settled": true, "thickest_mixed_layer_angstrom": 1.6, "contact_atoms": 28, "contact_atoms_over_3.6_angstrom_from_the_semiconductors": 19, "structure_from_the_learned_potential": {"lattice_angstrom": [[4.5, 4.501, 0.0], [-4.5, 4.501, 0.0], [2.89, -0.65, 45.287]], "species": ["In", "In", "In", "In", "In", "Te", "Sc", "Se", "Sc", "Se", "Se", "Cd", "Cd", "Te", "Te", "Cd", "Cd", "Se", "Se", "Cd", "Cd", "Te", "Te", "Cd", "Cd", "Se", "Se", "Cd", "Cd", "Te", "Te", "Cd", "Cd", "Se", "Se", "Cd", "Cd", "Te", "Te", "Cd", "Cd", "Se", "Sc", "Se", "Se", "Sc", "In", "In", "Sc", "In", "In", "In", "In", "Sc", "Sc", "In", "In", "In", "In", "In", "In", "Sc", "Sc", "In", "In"], "cartesian_positions_angstrom": [[-2.557, 4.422, -20.274], [-0.272, 2.22, -20.071], [-0.277, 6.669, -19.995], [2.018, 4.46, -19.823], [-2.342, 4.292, -17.444], [0.126, 2.149, -16.948], [2.959, 4.217, -16.863], [0.072, 6.721, -16.871], [-0.281, 4.577, -15.358], [2.152, 4.496, -14.307], [-2.413, 4.52, -14.03], [2.286, 6.748, -12.667], [2.259, 2.281, -12.631], [0.022, 6.763, -10.994], [0.003, 2.243, -10.972], [-0.018, 4.511, -9.281], [0.004, 8.996, -9.255], [2.238, 4.5, -7.831], [-2.251, 4.501, -7.813], [-2.25, 6.751, -6.324], [2.25, 6.751, -6.324], [0.0, 6.751, -4.631], [0.0, 2.25, -4.631], [0.0, 0.0, -2.94], [0.0, 4.501, -2.94], [2.25, 4.501, -1.47], [-2.25, 4.501, -1.47], [-2.25, 6.751, 0.0], [2.25, 6.751, 0.0], [0.0, 6.751, 1.693], [0.0, 2.25, 1.693], [0.0, 0.0, 3.384], [0.0, 4.501, 3.384], [2.25, 4.501, 4.854], [-2.25, 4.501, 4.854], [-2.25, 6.751, 6.324], [2.25, 6.751, 6.324], [0.055, 6.766, 8.225], [-0.036, 2.282, 7.964], [-0.575, 4.383, 9.717], [4.123, 4.678, 9.71], [1.842, 4.144, 10.912], [1.397, 6.69, 11.278], [-2.663, 4.822, 11.341], [-0.75, 2.308, 12.311], [1.675, 2.496, 13.116], [3.738, 4.512, 13.843], [0.273, 6.007, 13.934], [-1.966, 3.799, 14.124], [0.454, 3.713, 16.042], [-1.891, 6.152, 16.129], [2.646, 6.037, 16.259], [0.487, 8.317, 16.402], [2.65, 3.782, 18.494], [-1.794, 3.828, 18.54], [0.406, 1.589, 18.508], [0.399, 5.988, 18.393], [2.652, 6.039, 20.718], [-1.83, 6.069, 20.744], [0.412, 8.283, 20.678], [0.426, 3.823, 20.745], [2.686, 3.803, 22.959], [-1.845, 3.805, 22.877], [0.391, 1.486, 22.996], [0.421, 6.122, 23.038]]}, "structure_relaxed_in_r2scan": {"lattice_angstrom": [[4.5, 4.501, 0.0], [-4.5, 4.501, 0.0], [2.916, -0.689, 45.082]], "species": ["In", "In", "In", "In", "In", "Te", "Sc", "Se", "Sc", "Se", "Se", "Cd", "Cd", "Te", "Te", "Cd", "Cd", "Se", "Se", "Cd", "Cd", "Te", "Te", "Cd", "Cd", "Se", "Se", "Cd", "Cd", "Te", "Te", "Cd", "Cd", "Se", "Se", "Cd", "Cd", "Te", "Te", "Cd", "Cd", "Se", "Sc", "Se", "Se", "Sc", "In", "In", "Sc", "In", "In", "In", "In", "Sc", "Sc", "In", "In", "In", "In", "In", "In", "Sc", "Sc", "In", "In"], "cartesian_positions_angstrom": [[-2.566, 4.446, -20.161], [-0.294, 2.228, -20.028], [-0.28, 6.71, -19.964], [2.019, 4.492, -19.825], [-2.347, 4.285, -17.366], [0.177, 2.147, -16.978], [2.914, 4.18, -16.952], [0.092, 6.712, -16.842], [-0.285, 4.567, -15.348], [2.17, 4.482, -14.309], [-2.439, 4.506, -13.999], [2.29, 6.716, -12.707], [2.272, 2.284, -12.678], [0.027, 6.753, -10.98], [0.012, 2.242, -10.966], [-0.022, 4.504, -9.291], [0.01, 8.994, -9.276], [2.244, 4.5, -7.804], [-2.251, 4.501, -7.783], [-2.25, 6.751, -6.324], [2.25, 6.751, -6.324], [0.0, 6.751, -4.631], [0.0, 2.25, -4.631], [0.0, 0.0, -2.94], [0.0, 4.501, -2.94], [2.25, 4.501, -1.47], [-2.25, 4.501, -1.47], [-2.25, 6.751, 0.0], [2.25, 6.751, 0.0], [0.0, 6.751, 1.693], [0.0, 2.25, 1.693], [0.0, 0.0, 3.384], [0.0, 4.501, 3.384], [2.25, 4.501, 4.854], [-2.25, 4.501, 4.854], [-2.25, 6.751, 6.324], [2.25, 6.751, 6.324], [0.02, 6.758, 8.145], [-0.048, 2.256, 7.969], [-0.555, 4.399, 9.731], [4.156, 4.626, 9.746], [1.836, 4.147, 10.91], [1.43, 6.699, 11.362], [-2.656, 4.82, 11.376], [-0.723, 2.27, 12.356], [1.71, 2.524, 13.116], [3.661, 4.553, 13.958], [0.296, 6.09, 14.014], [-1.888, 3.794, 14.196], [0.528, 3.766, 16.048], [-1.891, 6.127, 16.15], [2.713, 6.092, 16.317], [0.495, 8.279, 16.409], [2.676, 3.796, 18.514], [-1.784, 3.85, 18.531], [0.422, 1.575, 18.474], [0.422, 6.0, 18.38], [2.67, 6.057, 20.681], [-1.794, 6.077, 20.712], [0.429, 8.309, 20.679], [0.448, 3.812, 20.684], [2.697, 3.81, 22.867], [-1.821, 3.806, 22.764], [0.4, 1.507, 22.939], [0.451, 6.095, 22.998]]}}], "notes_on_the_results": {"notes": ["in cell 1 the two interfaces together are rich in the semiconductor's anions, as the search could choose among a face's endings and add atoms; a real contact with fewer to draw on could have another barrier", "at electron barriers under 0.14 eV the Fermi level is inside r²SCAN's own conduction band, whose electrons may hold the barrier up", "in its cell the two crystals have mixed, so the interface isn't abrupt: the barrier there is that of the mixed layer found, and not of the contact's own crystal and face, and the interface energy includes the heat of that reaction, as far as this thin cell and short search let it go", "the search could add or remove atoms at the chemical potentials given, as if from a reservoir, and the interface energy includes what that gained; had the two crystals been their only source, with pure elements left over or the alloy's proportions shifted, the same cells would give 0.78 J/m², or less if those elements reacted in turn", "along (001) this ordered alloy is a stack of pure planes, and the search tried only three of each face's four endings, so which parent compound's layer meets the contact, and a surplus of up to a plane, may come from that limit or from only a slight preference"]}, "run_times": ["structure search with the learned potential PET-MAD (65 atoms): 340 s on 16 vCPUs (AMD EPYC).", "r²SCAN relaxation in our DFT code (65 atoms): 76 s on 16 vCPUs (Intel Xeon).", "r²SCAN single point in our DFT code (65 atoms): 148 s on 16 vCPUs (AMD EPYC)."]}